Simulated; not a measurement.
{"formula": "La3Ga5O12", "space_group": "Ia-3d", "property": "elastic stiffness", "method": {"name": "r²SCAN, from the stresses under strains of about 1% with the atoms relaxed, at 0 K", "program": "dft", "known_error": "In our tests of r²SCAN on semiconductors and insulators without moments, the bulk modulus was typically 6% from the measured one (167 crystals), and the shear modulus 4%, mostly too high (57)."}, "notes": ["The constants are the independent ones, in Voigt's notation.", "The first three moduli are a polycrystal's, as Hill's means of Reuss's and Voigt's bounds, and they give the sound speeds and the Debye temperature. The hydrostatic bulk modulus is a single crystal's, in the limit of zero pressure. The minimum conductivity is Cahill's estimate of what vibrations alone would carry in the same solid fully disordered, at high temperature, and isn't the crystal's.", "An elastically stable crystal can still have unstable vibrations.", "The remaining notes are on the crystal's structure and ground state.", "The gap in r²SCAN is typically 20 to 30% too narrow, by our tests."], "structure": {"cell": {"a": 12.662}, "sites": [["La", "24c", 0.125, 0, 0.25], ["Ga", "16a", 0, 0, 0], ["Ga", "24d", 0.375, 0, 0.25], ["O", "96h", 0.0314, 0.0498, 0.6478]], "relaxed_in": "r²SCAN", "starting_structure": "a calculated one from the Materials Project"}, "values": {"bulk_modulus_GPa": 161, "shear_modulus_GPa": 76.1, "young_modulus_GPa": 197, "poisson_ratio": 0.3, "elastically_stable": true, "elastic_constants_GPa": {"C11": 264, "C12": 109, "C44": 75.1}, "density_g_per_cm3": 6.26, "hydrostatic_bulk_modulus_GPa": 161, "bulk_modulus_bounds_GPa": [161, 161], "shear_modulus_bounds_GPa": [76.1, 76.1], "universal_anisotropy_index": 0.0, "bulk_over_shear_modulus": 2.11, "young_moduli_along_x_y_z_GPa": [201, 201, 201], "linear_compressibilities_along_x_y_z_per_TPa": [2.07, 2.07, 2.07], "longitudinal_sound_speed_km_per_s": 6.47, "transverse_sound_speed_km_per_s": 3.49, "mean_sound_speed_km_per_s": 3.89, "debye_temperature_K": 497, "minimum_lattice_thermal_conductivity_W_per_m_K": 1.4}, "ground_state": {"method": "r²SCAN", "program": "dft", "energy_above_hull_meV_per_atom": 0, "magnetic_order": "none"}, "run_times": {"this_property": ["r²SCAN relaxation in a fixed cell for the elastic constants (80 atoms, 3×3×3 k-mesh, 4 steps): 5 s on one H100 GPU.", "r²SCAN relaxation in a fixed cell for the elastic constants (80 atoms, 3×3×3 k-mesh, 4 steps): 46 s on 16 vCPUs (AMD EPYC).", "Together these used 12 vCPU-minutes and 5 s of an H100."]}}